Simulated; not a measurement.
{"formula": "Cu10Te4S13", "space_group": "Cm", "property": "point defect", "of": {"defect": "interstitial Te"}, "method": {"name": "r²SCAN supercell at one k-point, searched from several starting structures in PBEsol, corrected for its size, and set against HSE06's band edges", "program": "VASP 6.6.1, with our DFT code for the band edges and the permittivity, and pydefect 0.10.1 for the correction"}, "notes": ["Charges from +4 to 0 were calculated, in a supercell of 54 atoms whose images lie 10.1 Å apart. There, at one mean-value k-point, away from Γ, VASP relaxed 21 defect structures with PBEsol, and then, with r²SCAN, the best at each charge that the defect held. A relaxation stops, often at its first step in the second functional, once it is predicted to gain under 4 meV more in the first or 8 meV in the second, and that gain is counted. One that runs out of steps may have up to 50 meV left. The size correction (after Kumagai and Oba) uses a static permittivity of 12.5 to 13.7 by axis.", "Only its likeliest places were calculated, so a lower one may have been missed. Only the nearest neighbours are listed, so longer bonds may be left out.", "The remaining notes are on the crystal's structure and ground state.", "r²SCAN puts Cu's and Ag's filled d levels too high, so such a compound's gap is typically 0.6 to 1.1 eV too narrow, and can close."], "caution": "Some of these results are doubtful; see the notes after them.", "structure": {"cell": {"a": 10.142, "b": 14.619, "c": 8.914, "beta": 124.49}, "sites": [["Cu", "2a", 0, 0, 0], ["Cu", "2a", 0.4311, 0, 0.9897], ["Cu", "4b", 0.0952, 0.3742, 0.7456], ["Cu", "4b", 0.2147, 0.2545, 0.4976], ["Cu", "4b", 0.3305, 0.1098, 0.2265], ["Cu", "4b", 0.3356, 0.3747, 0.2451], ["Te", "2a", 0.2112, 0, 0.5283], ["Te", "2a", 0.6991, 0, 0.4696], ["Te", "4b", 0.4698, 0.2646, 0.9831], ["S", "2a", 0.2286, 0, 0.02], ["S", "2a", 0.7419, 0, 0.7711], ["S", "2a", 0.9631, 0, 0.2229], ["S", "4b", 0.0781, 0.3867, 0.9921], ["S", "4b", 0.1995, 0.2363, 0.7438], ["S", "4b", 0.3419, 0.1263, 0.4807], ["S", "4b", 0.3693, 0.3747, 0.5203], ["S", "4b", 0.453, 0.2401, 0.2453]], "relaxed_in": "r²SCAN", "starting_structure": "a calculated one from the Open Quantum Materials Database"}, "values": {"host_band_gap_eV": 1.25, "stable_charges": [0], "further_charges_may_be_stable": true, "transition_levels": [], "formation_energy_with_fermi_level_at_valence_band_top_eV": {"0": 1.56}, "formation_energy_with_fermi_level_in_mid_gap_eV": 1.56, "growth_for_these_energies": {"favours_the_defect": "most", "chemical_potentials_from_elements_at_0_K_eV": {"Te": 0.0}, "in_equilibrium_with": ["the phases into which the crystal would decompose, in its place", "elemental Te"]}}, "ground_state": {"method": "r²SCAN", "program": "our DFT code", "energy_above_hull_meV_per_atom": 19, "magnetic_order": "none"}, "notes_on_the_results": {"notes": ["Aligned by the mean electrostatic potential, HSE06's valence-band top lies 0.63 eV below r²SCAN's, and its conduction-band bottom 0.03 eV above r²SCAN's, whose gap is 0.58 eV with the supercell's settings. These values leave out spin–orbit coupling, which narrows the ground state's gap by 0.02 eV. Unless it is said below, a deep level stays put while those edges move, so its depth changes by that edge's shift.", "At a charge of +2, it has 3 S at 2.54 to 2.81 Å and 1 Cu at 2.94 Å. At a charge of 0, it has 2 S at 2.35 to 2.73 Å, and one S atom has moved 0.8 Å away from it.", "These energies put the crystal 19 meV per atom above its competing phases of other formulas, which is within the functional's error, so it is taken as level with them, which narrows the chemical potentials' range or fixes them.", "No run was made at a negative charge, since the search stops where PBEsol shows no level of the defect's own for more electrons, so such a state isn't ruled out.", "The charge +1 misses being stable by 0.51 eV. But its hole is taken to move with the valence-band top from r²SCAN to HSE06, which adds 0.63 eV, while those at +2 aren't, in much the same structure. So it may be stable, and its energy and levels aren't settled. Whether a charge more positive than 0 is stable isn't known, since that turns on an energy that this method can't give.", "These numbers aren't settled, and are only for information. With the Fermi level at the valence-band top, the formation energy came out at 3.29 eV at a charge of +4, 1.01 eV at +3, 0.44 eV at +2 and 1.50 eV at +1. Counted from the valence-band top, the runs put the level (+2/0) at 0.56 eV."], "on_the_method": {"known_error": "This sort of defect wasn't checked systematically, but donors' levels deeper than 0.1 eV were 0.4 eV from measured ones on average, and anion vacancies' 0.6 eV; formation energies were 0.5 eV off for Schottky and Frenkel pairs, nearly all in halides, and a like calculation of neutral oxygen vacancies was 0.8 eV off."}}, "run_times": {"this_property": ["Our DFT code, HSE06 single point with band energies (27 atoms, 3×3×3 k-mesh, bands at 5 k-points): 6.3 min on 32 vCPUs (AMD EPYC).", "Our DFT code, r²SCAN single point with band energies (27 atoms, 32 k-points, bands at 4 k-points): 13 s on 16 vCPUs (AMD EPYC).", "Our DFT code, r²SCAN DFPT Γ-point phonons, permittivity and Born charges with their ground state (27 atoms, 45 k-points, 135-point k-mesh for the density and further k-points of its own for the field's response): 14 min on 16 vCPUs (AMD EPYC).", "pydefect, finite-size charge corrections, 20 runs: 2 to 3 s each on 4 vCPUs (AMD EPYC), summing to 44 s.", "Its runs, timed or not, include those on the perfect crystal, and any on an element, but not those behind its hull of competing phases."]}}